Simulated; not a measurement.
{"formula": "Gd5O4(SeO3)2Br3", "space_group": "C2/m", "property": "altermagnetism and spin splitting", "method": {"name": "r²SCAN", "program": "dft", "known_error": "Its classing of a given order agreed with a second analysis for all 137 antiferromagnets in our tests, so it is as sure as the calculated order and structure."}, "notes": ["These values belong to the calculated collinear order, which may well not be the real one, and another order would have others.", "The remaining notes are on the crystal's structure and ground state.", "The gap in r²SCAN is typically 20 to 30% too narrow, by our tests.", "r²SCAN can choose the wrong magnetic order, or give one to a crystal that really has none."], "caution": "The crystal's structure or ground state is in some doubt; see the notes after the results.", "values": {"is_altermagnet": false, "largest_spin_moment_within_a_sphere_μB": 6.87}, "structure": {"cell": {"a": 12.444, "b": 5.506, "c": 10.126, "beta": 91.77}, "sites": [["Gd", "2a", 0, 0, 0], ["Gd", "4i", 0.2912, 0, 0.1014], ["Gd", "4i", 0.3925, 0, 0.7696], ["Se", "4i", 0.0835, 0, 0.6958], ["Br", "2d", 0, 0.5, 0.5], ["Br", "4i", 0.1796, 0, 0.3623], ["O", "4i", 0.2136, 0, 0.7403], ["O", "8j", 0.0466, 0.2363, 0.7998], ["O", "8j", 0.1463, 0.2533, 0.0579]], "relaxed_in": "r²SCAN", "starting_structure": "a calculated one from the Open Quantum Materials Database"}, "ground_state": {"method": "r²SCAN", "program": "dft", "energy_above_hull_meV_per_atom": 0, "magnetic_order": "antiferromagnetic", "kind_of_order_is_decided_in_this_method": false}, "notes_on_the_results": {"notes": ["In the calculated order, spins are opposed in all of the Gd2–Gd2 pairs at 3.57 Å and in all of the Gd2–Gd3 pairs at 3.62 Å. An element's sites are numbered as they come in the structure. The real crystal's pattern can be another.", "It isn't an altermagnet, since a translation takes one spin's atoms to the other's, which makes the two spins' bands the same at every k-point. None of the orders that were searched is one.", "The remaining notes are on the crystal's structure and ground state.", "The magnetic order is undecided, since the lowest states are too close to rank with confidence."]}}